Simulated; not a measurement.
{"formula": "CdO", "space_group": "Fm-3m", "property": "relaxed structure and formation energy", "method": {"name": "r²SCAN", "program": "dft", "known_error": "On oxides and halides in our tests, it missed measured formation enthalpies by 0.07 eV per atom and volumes by 1% on average. Its competing phases and elements may have used one too. Put on one zero, their energies agreed within 0.13 meV per atom in nine of ten, but about one magnetic run in fifty ended in another state."}, "notes": ["A learned potential took the relaxation's first steps, and DFT finished it. No distortion of lower symmetry was looked for, except any that an order of spins or orbitals brings, so the crystal may be unstable against one.", "The hull is built from a list of measured and predicted phases of these elements, in the same method. Most of those were relaxed by a learned potential and then loosely by DFT, which in a few left the potential's cell as it was.", "The formation energy is relative to hcp Cd and O₂ molecules.", "The gap of an oxide of Zn, Cd, In or tetravalent Sn in r²SCAN is often half the real one."], "caution": "Some of these results are doubtful; see the notes after them.", "structure": {"cell": {"a": 4.706}, "sites": [["Cd", "4a", 0, 0, 0], ["O", "4b", 0.5, 0.5, 0.5]], "relaxed_in": "r²SCAN", "before_relaxation": {"source": "a measured one from the Crystallography Open Database", "space_group": "Fm-3m", "cell": {"a": 4.696}, "sites": [["Cd", "4a", 0, 0, 0], ["O", "4b", 0.5, 0.5, 0.5]]}}, "values": {"formation_energy_eV_per_atom": -1.257, "energy_above_hull_meV_per_atom": 0, "cohesive_energy_eV_per_atom": 3.21, "band_gap_eV": 0.1, "gap_is_direct": false, "least_direct_gap_eV": 1.45, "density_g_per_cm3": 8.18, "volume_Å3_per_atom": 13.03, "magnetic_order": "none", "dimensions_of_bonding": 3, "is_polar": false, "nearest_neighbours_Å": {"Cd–O": 2.35}, "neighbours": {"Cd": "6 O at 2.35 Å [CdO₆ octahedron]", "O": "6 Cd at 2.35 Å"}, "shortest_distances_of_other_pairs_Å": {"Cd–Cd": 3.33}, "lowest_mixture_of_other_formulas": [{"formula": "Cd4O3", "space_group": "R-3m", "share_of_atoms": 0.7, "formation_energy_eV_per_atom": -1.024, "structure_is_from": "Alexandria"}, {"formula": "CdO2", "space_group": "Pa-3", "share_of_atoms": 0.3, "formation_energy_eV_per_atom": -0.67, "structure_is_from": "the Materials Project"}], "energy_above_that_mixture_meV_per_atom": -339}, "measured": ["Measured at an unlisted temperature: a = 4.696 Å (Zhang, Physics and Chemistry of Minerals, 1999; COD 9006671). The relaxed volume is 0.6% larger.", "The measured enthalpy of formation is −1.339 eV per atom, at room temperature, taken here to be of the form with space group Fm-3m (quoted by Friedrich et al., arXiv:1811.08952, 2018).", "The measured band gap is 0.84 eV, an indirect gap, at 100 K, by thermoreflectance, taken here to be of the form with space group Fm-3m (quoted by Menéndez-Proupin et al., arXiv:cond-mat/0405700, 2004).", "The measured least direct gap is 2.16 eV, corrected for the carriers' band filling and gap renormalisation, at room temperature, by optical absorption, on a single-crystal film (Jefferson et al., Applied Physics Letters, 2008).", "The measured electron mass is 0.21 mₑ, at room temperature, from infrared reflectivity and Hall effect, on epitaxial films (Jefferson et al., Applied Physics Letters, 2008).", "The measured bulk modulus is 150 GPa, by high-pressure x-ray diffraction (quoted by Liu et al., Journal of Applied Physics, 2006).", "The measured pressure of the first change of structure is 90.6 GPa, to the B2 (CsCl) structure, by compression in a diamond-anvil cell (quoted by Das and Saini, arXiv:1904.10173, 2019).", "The measured heat capacity is 21.85 J/(K·mol of atoms), at 300 K (quoted by Nath et al., arXiv:1603.06924, 2016).", "The measured standard entropy is 27.4 J/(K·mol of atoms), at 298 K (quoted by the CRC Handbook of Chemistry and Physics, 2000).", "The measured mean linear thermal expansion is 14.33 × 10⁻⁶/K, a mean over that range, from 305 to 1,005 K, from the lattice parameters (quoted by Spencer et al., Applied Physics Reviews, 2022).", "The measured highest infrared-active phonon that isn't an LO mode is 262 cm⁻¹, by infrared spectroscopy (quoted by Das et al., Scientific Reports, 2017).", "The measured static permittivity is 21.9 (quoted by Liu et al., Physical Review Applied, 2016).", "The measured electronic permittivity is 5.4 (quoted on the web site ucl.ac.uk).", "The measured refractive index is 2.49, for lithium light of 671 nm (quoted by the Handbook of Mineralogy).", "A measured enthalpy of formation is usually for about 298 K, and from the elements in their standard states. It includes zero-point motion and the heat that the compound and its elements take up from 0 K, which a calculated formation energy leaves out.", "A measured gap includes the effects of vibrations and of spin–orbit coupling, which usually narrow it, and an optical one is lower again by the exciton's binding. Where the gap is indirect, a value that isn't said to be direct or indirect may be the lowest direct gap.", "Measured: band gap 0.84 eV (rocksalt, 300 K, indirect).", "Measured: cohesive energy 3.1916 eV per atom (cubic, 0 K).", "Measured: cohesive energy 3.2 eV per atom (rocksalt).", "Measured: cohesive energy 147.5 kcal/mol, or 3.198 eV per atom (atomization energy per formula unit).", "Measured: density 8150 kg/m³ (cubic, 298 K).", "Measured: density 8.15 g/cm³ (293 K, crystalline).", "Measured: formation enthalpy -61.7 kcal/mol, or -1.34 eV/atom (monteponite, 298 K).", "Measured: formation enthalpy -254.6 kJ/mol (cubic, 293 K).", "Measured: formation enthalpy -256.1 kJ/mol (monteponite, 298 K).", "Measured: optical gap 2.5 eV (direct).", "Measured: optical gap 2.1 eV (mostly optical data, may exceed electronic gap).", "Measured: smallest direct gap 2.3 eV (rock salt).", "Measured: smallest direct gap 2.28 eV (100 K, thermoreflectance).", "Measured: volume 12.95 Å³/atom (diffraction).", "Measured: volume 12.94 Å³/atom (diffraction)."], "notes_on_the_results": {"notes": ["With a gap as narrow as this crystal's, r²SCAN can put the wrong valley lowest, as it does in Ge.", "Through its 6 O, Cd shares edges with 12 Cd, and corners with 6 Cd (Cd–O–Cd 180°).", "Learned potentials relaxed some other structures of this formula and put them higher, and DFT didn't calculate them, so one may still be lower. The nearest are in space groups Cmcm and P6_3mc, and are estimated to lie about 50 and 80 meV per atom higher.", "The relaxed crystal is itself among the listed phases, one from the Materials Project, and the Materials Project or the COD lists a sample in its space group.", "No lower state came from starting with parallel spins.", "The band gap is indirect, from L to Γ. The least direct gap lies at Γ."]}, "run_times": {"relaxation_and_ground_state": ["r²SCAN single point, 5 runs (2 atoms): from 3 s (7×7×7 k-mesh, spin-polarised) to 3 s (9×9×9 k-mesh, spin-polarised, light settings) on 4 vCPUs (AMD EPYC), summing to 15 s.", "r²SCAN relaxation, 2 runs (2 atoms): 4 s (9×9×9 k-mesh, 5 steps) and 5 s (20×20×20 k-mesh, 2 steps) on 4 vCPUs (AMD EPYC).", "r²SCAN single point with band energies, 2 runs (2 atoms, 12×12×12 k-mesh): 3 s (bands at 256 k-points) and 4 s (bands at 5 k-points) on 4 vCPUs (AMD EPYC).", "Together these used 2.1 vCPU-minutes."]}}